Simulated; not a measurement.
{"formula": "Ca3Rh7Ga2", "space_group": "R-3m", "property": "relaxed structure and formation energy", "method": {"name": "r²SCAN", "program": "dft", "known_error": "On alloys and other crystals with few anions or none in our tests, it missed measured formation enthalpies by 0.05 eV per atom and volumes by 1.5% on average. Its competing phases and elements may have used any of our builds. Put on one zero, their energies agreed within 0.13 meV per atom in nine of ten, but about one magnetic run in fifty ended in another state."}, "notes": ["A learned potential took the relaxation's first steps, and DFT finished it. No distortion of lower symmetry was looked for, except any that an order of spins or orbitals brings, so the crystal may be unstable against one.", "The hull is built from a list of measured and predicted phases of these elements, in the same method. Most of those were relaxed by a learned potential and then loosely by DFT, which in a few left the potential's cell as it was.", "In our tests the cohesive energies of 22 transition metals missed by 0.4 eV per atom on average, and a compound carries its elements' errors in proportion.", "The states at the Fermi level are averaged over about 0.1 eV.", "A label such as Ca1 counts that element's sites, in the structure's order.", "The formation energy is relative to fcc Ca, fcc Rh and α-Ga.", "Our list of phases has no other structure of this formula, so none was compared."], "values": {"formation_energy_eV_per_atom": -0.583, "energy_above_hull_meV_per_atom": 0, "cohesive_energy_eV_per_atom": 4.75, "band_gap_eV": 0.0, "states_at_fermi_level_per_eV_per_atom": 0.37, "unenhanced_sommerfeld_coefficient_mJ_per_K2_per_mol_of_atoms": 0.87, "density_g_per_cm3": 7.87, "volume_Å3_per_atom": 17.23, "magnetic_order": "none", "dimensions_of_bonding": 3, "is_polar": false, "nearest_neighbours_Å": {"Rh–Ga": 2.5, "Rh–Rh": 2.62, "Ca–Rh": 3.07, "Ca–Ga": 3.13}, "neighbours": {"Ca1": "6 Ga at 3.13 Å, 12 Rh at 3.35 Å and 2 Ca at 3.40 Å", "Ca2": "12 Rh (6 at 3.07, 3 at 3.14 and 3 at 3.20 Å) and 4 Ca (3 at 3.39 and 1 at 3.40 Å)", "Rh1": "6 Rh at 2.62 Å and 6 Ca at 3.20 Å [icosahedron]", "Rh2": "2 Ga at 2.50 and 2.54 Å, 5 Rh (1 at 2.62, 2 at 2.68 and 2 at 2.75 Å) and 5 Ca (2 at 3.07, 1 at 3.14 and 2 at 3.35 Å) [icosahedron]", "Ga": "6 Rh (3 at 2.50 and 3 at 2.54 Å), 3 Ca at 3.13 Å and 3 Ga at 3.13 Å"}, "lowest_mixture_of_other_formulas": [{"formula": "CaRh2", "space_group": "P6_3/mmc", "share_of_atoms": 0.5, "formation_energy_eV_per_atom": -0.448, "structure_is_by_analogy": true}, {"formula": "Ca2Rh5Ga3", "space_group": "R-3m", "share_of_atoms": 0.417, "formation_energy_eV_per_atom": -0.695, "structure_is_by_analogy": true}, {"formula": "RhGa", "space_group": "Pm-3m", "share_of_atoms": 0.083, "formation_energy_eV_per_atom": -0.727, "structure_is_from": "the Materials Project"}], "energy_above_that_mixture_meV_per_atom": -9}, "structure": {"cell": {"a": 5.427, "c": 24.321}, "sites": [["Ca", "3a", 0, 0, 0], ["Ca", "6c", 0, 0, 0.1398], ["Rh", "3b", 0, 0, 0.5], ["Rh", "18h", 0.1647, 0.8353, 0.2524], ["Ga", "6c", 0, 0, 0.335]], "relaxed_in": "r²SCAN", "before_relaxation": {"source": "a guess, made by putting other elements into another crystal's structure, and relaxing or resizing it with learned potentials", "space_group": "R-3m", "cell": {"a": 5.421, "c": 24.41}, "sites": [["Ca", "3a", 0, 0, 0], ["Ca", "6c", 0, 0, 0.1398], ["Rh", "3b", 0, 0, 0.5], ["Rh", "18h", 0.164, 0.836, 0.2526], ["Ga", "6c", 0, 0, 0.3353]]}}, "notes_on_the_results": {"notes": ["The relaxed crystal is itself among the listed phases, one built by analogy with a form of Ca₃Rh₇B₂.", "No lower state came from starting with parallel or opposed spins."]}, "run_times": {"relaxation_and_ground_state": ["The learned potential PET-MAD, first guess at the structure, which DFT may not use (12 atoms): 12 s on 4 vCPUs (AMD EPYC).", "r²SCAN single point, 7 runs (12 atoms): from 11 s (49 k-points, spin-polarised) to 25 s (500 k-points) on 4 vCPUs (AMD EPYC), summing to 2.1 min.", "r²SCAN single point, 3 runs (24 atoms, spin-polarised, light settings): from 17 s (98 k-points) to 27 s (100 k-points) on 16 vCPUs (AMD EPYC), summing to 68 s.", "r²SCAN relaxation, 2 runs (12 atoms): 10 s (196 k-points, 5 steps) and 13 s (500 k-points, 4 steps) on 16 vCPUs (AMD EPYC).", "r²SCAN single point with band energies (12 atoms, 242 k-points, bands at 150 k-points): 15 s on 16 vCPUs (AMD EPYC).", "Together these used 37 vCPU-minutes."]}}